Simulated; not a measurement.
{"formula": "CaCu4Sb2", "space_group": "R-3m", "property": "relaxed structure and formation energy", "method": {"name": "r²SCAN", "program": "dft", "known_error": "On compounds other than oxides and halides in our tests, it missed measured formation enthalpies by 0.06 eV per atom and volumes by 1.6% on average. Its competing phases and elements may have used any of our builds. Put on one zero, their energies agreed within 0.13 meV per atom in nine of ten, but about one magnetic run in fifty ended in another state."}, "notes": ["A learned potential took the relaxation's first steps, and DFT finished it. No distortion of lower symmetry was looked for, except any that an order of spins or orbitals brings, so the crystal may be unstable against one.", "The values with spin–orbit coupling rest on a further run, with no atom moved. All the others leave it out.", "The hull is built from a list of measured and predicted phases of these elements, in the same method. Most of those were relaxed by a learned potential and then loosely by DFT, which in a few left the potential's cell as it was.", "In our tests the cohesive energies of 22 transition metals missed by 0.4 eV per atom on average, and a compound carries its elements' errors in proportion.", "The states at the Fermi level are averaged over about 0.1 eV.", "A label such as Cu1 counts that element's sites, in the structure's order.", "The formation energy is relative to fcc Ca, fcc Cu and rhombohedral Sb."], "structure": {"cell": {"a": 4.305, "c": 23.971}, "sites": [["Ca", "3a", 0, 0, 0], ["Cu", "6c", 0, 0, 0.1416], ["Cu", "6c", 0, 0, 0.4463], ["Sb", "6c", 0, 0, 0.2515]], "relaxed_in": "r²SCAN", "before_relaxation": {"source": "a calculated one from the Alexandria database", "space_group": "R-3m", "cell": {"a": 4.351, "c": 24.001}, "sites": [["Ca", "3a", 0, 0, 0], ["Cu", "6c", 0, 0, 0.1415], ["Cu", "6c", 0, 0, 0.4453], ["Sb", "6c", 0, 0, 0.2523]]}}, "values": {"formation_energy_eV_per_atom": -0.281, "energy_above_hull_meV_per_atom": 58, "cohesive_energy_eV_per_atom": 3.53, "band_gap_eV": 0.0, "states_at_fermi_level_per_eV_per_atom": 0.25, "unenhanced_sommerfeld_coefficient_mJ_per_K2_per_mol_of_atoms": 0.59, "density_g_per_cm3": 6.96, "volume_Å3_per_atom": 18.32, "magnetic_order": "none", "formation_energy_with_spin_orbit_eV_per_atom": -0.279, "band_gap_with_spin_orbit_eV": 0.0, "states_at_fermi_level_with_spin_orbit_per_eV_per_atom": 0.25, "dimensions_of_bonding": 3, "is_polar": false, "nearest_neighbours_Å": {"Cu–Cu": 2.57, "Cu–Sb": 2.6, "Ca–Sb": 3.17}, "neighbours": {"Ca": "6 Sb at 3.17 Å and 2 Cu at 3.39 Å", "Cu1": "6 Cu (3 at 2.58 and 3 at 2.76 Å), 4 Sb (1 at 2.63 and 3 at 2.87 Å) and 1 Ca at 3.39 Å [3 more Cu at 3.12 Å]", "Cu2": "4 Cu (1 at 2.57 and 3 at 2.58 Å) and 3 Sb at 2.60 Å", "Sb": "7 Cu (3 at 2.60, 1 at 2.63 and 3 at 2.87 Å) and 3 Ca at 3.17 Å"}, "lowest_mixture_of_other_formulas": [{"formula": "CaCuSb", "space_group": "P6_3/mmc", "share_of_atoms": 0.429, "formation_energy_eV_per_atom": -0.791, "structure_is_from": "the Materials Project"}, {"formula": "Cu", "share_of_atoms": 0.429}, {"formula": "Sb", "share_of_atoms": 0.143}], "energy_above_that_mixture_meV_per_atom": 58}, "notes_on_the_results": {"notes": ["Learned potentials relaxed some other structures of this formula and put them higher, and DFT didn't calculate them, so one may still be lower. The nearest is in space group P4_2/mnm, and is estimated to lie about 15 meV per atom higher.", "The relaxed crystal is itself among the listed phases, one built by analogy with a form of CaCu₄As₂.", "No lower state came from starting with parallel spins.", "Its electrons could fill whole bands, but these overlap the next by at least 1.22 eV."]}, "run_times": {"relaxation_and_ground_state": ["The learned potential PET-MAD, first guess at the structure, which DFT may not use (7 atoms): 10 s on 4 vCPUs (AMD EPYC).", "r²SCAN single point, 5 runs (7 atoms): from 8 s (81 k-points, spin-polarised) to 14 s (864 k-points) on 4 vCPUs (AMD EPYC), summing to 52 s.", "r²SCAN relaxation (7 atoms, 338 k-points, 4 steps): 17 s on 4 vCPUs (AMD EPYC).", "r²SCAN relaxation (7 atoms, 864 k-points, 4 steps): 11 s on 16 vCPUs (AMD EPYC).", "r²SCAN single point with band energies (7 atoms, 392 k-points, bands at 180 k-points): 25 s on 4 vCPUs (AMD EPYC).", "r²SCAN single point with density of states (7 atoms, 196 k-points, 1,568-point k-mesh for the density of states): 14 s on 4 vCPUs (AMD EPYC).", "r²SCAN+SOC single point with density of states (7 atoms, 196 k-points, 1,568-point k-mesh for the density of states): 22 s on 16 vCPUs (AMD EPYC).", "Together these used 17 vCPU-minutes."]}}